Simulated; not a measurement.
{"formula": "Pd7Se2", "space_group": "P2_1/c", "property": "electric field gradients and quadrupole couplings", "method": {"name": "r²SCAN", "program": "dft", "known_error": "In our tests on 74 crystals, 83 quadrupole couplings of various elements lay typically 10% from the measured ones, and within 25% four times in five, though small ones can be far off."}, "notes": ["The gradients are for atoms at rest. Vzz is the tensor's principal value of largest size. A site's number counts its element's sites in the structure's order."], "caution": "Some of these results are doubtful; see the notes after them.", "structure": {"cell": {"a": 5.594, "b": 5.373, "c": 9.486, "beta": 93.62}, "sites": [["Pd", "2a", 0, 0, 0], ["Pd", "4e", 0.0707, 0.1548, 0.2925], ["Pd", "4e", 0.2955, 0.0816, 0.5738], ["Pd", "4e", 0.4697, 0.5985, 0.6498], ["Se", "4e", 0.2733, 0.728, 0.8787]], "relaxed_in": "r²SCAN", "starting_structure": "a measured one from the Crystallography Open Database"}, "values": {"sites": {"Pd1": {"Vzz_1e21_V_per_m2": null}, "Pd2": {"Vzz_1e21_V_per_m2": null}, "Pd3": {"Vzz_1e21_V_per_m2": null}, "Pd4": {"Vzz_1e21_V_per_m2": null}, "Se": {"Vzz_1e21_V_per_m2": 3.87, "asymmetry": 0.8, "Vzz_axis": "at 88° to its shortest bond (to Pd)"}}}, "ground_state": {"method": "r²SCAN", "program": "dft", "energy_above_hull_meV_per_atom": 17, "magnetic_order": "none"}, "notes_on_the_results": {"notes": ["In 10²¹ V/m², Vzz comes out as +8.54 (asymmetry 0.34) at Pd1, +6.56 (asymmetry 0.77) at Pd2, +5.0 (asymmetry 0.26) at Pd3 and +5.57 (asymmetry 0.97) at Pd4. That isn't given as a value, since it's what is left of large parts that cancel, on which our codes have disagreed.", "By Löwdin's projections, Se's p orbital along the axis of Vzz holds 1.38 electrons, and the two across it 1.41 each on average. These counts move charge from anions to cations, so they compare only between sites with like neighbours, and to about 0.03 electron. So small an imbalance says little about the gradient.", "Where the asymmetry is near 1, Vzz's sign and axis say little."]}, "run_times": {"this_property": ["r²SCAN single point with electric field gradients, 2 runs (18 atoms): 15 s (336 k-points) and 26 s (640 k-points) on 16 vCPUs (AMD EPYC).", "r²SCAN single point (18 atoms, 336 k-points): 23 s on 16 vCPUs (AMD EPYC).", "Together these used 17 vCPU-minutes."]}}